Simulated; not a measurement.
{"material": "AlN with Hf on 6.25% of the cation sites and compensating vacancies on 2.08% of the cation sites, as a (0001) film at +3% biaxial strain", "series": ["AlN with 3 Hf on cation sites and 1 cation vacancy, in a cell of 48 formula units, as a film: the strain changes", "AlN with 3 X on cation sites and 1 cation vacancy, in a cell of 48 formula units, as a film at +3% strain: the element X changes"], "method": "Plane-wave PAW DFT in our DFT code, with static nuclei, in a neutral periodic cell of 48 formula units, Al44Hf3N48. Structures were searched with the learned potential PET-MAD, which also proposed the steps, and relaxed on r²SCAN+rVV10's forces at the k-point (¼, ¼, ¼). Values in r²SCAN, PBEsol and LDA are each relaxed again in that functional, on its own lattice, and HSE06's are single points on the r²SCAN+rVV10 structures. Energies, gaps and charges are taken on four k-points that include Γ, after a search for lower electronic states, which also tries spin in the main method, and in the others if the gap is narrow. A gap is between the last filled and the first empty level there, a defect's included. The smooth cutoff is centred at 570 eV, or 510 eV in HSE06. The film is a bulk cell with no surfaces, whose plane is held at this strain from the same composition's stress-free wurtzite phase (positive is tensile). Its height is free. The cations are in one fixed quasi-random arrangement. Coordinations are Hoppe's effective ones, with their weighted bond lengths. PET-MAD tried each compensating vacancy or guest anion on each site in turn, separately in each stress-free phase. The layered structure is the wurtzite's own cell, relaxed with each column's mean buckling held at zero, so it needn't be a minimum. Two cells' levels are lined up by the mean electrostatic potential at their N atoms. There is no vibrational, surface or interface energy.", "known_errors": ["The checks against measurements give mean differences, for r²SCAN+rVV10 unless another method is named. Our marks were set beforehand. A value's is in brackets, and changes between compositions or stresses have to be within 50% of their size, with 80% going the right way.", "The lattice constant a, against AlScN and GaScN films: 0.8% off on 13 values (mark 1%); the changes are 31% off; 9 of 9 go the right way. This met our marks.", "The ratio c/a, against AlScN, AlBN, GaScN and ZnMgO films: 0.9% off on 20 values (mark 1.5%); the changes are 33% off; 12 of 12 go the right way. This met our marks.", "The HSE06 gap, against AlScN, AlBN, AlYN and ZnMgO films: 12% off on 13 values (mark 10%); the changes are 39% off; 7 of 8 go the right way. This missed our marks.", "The dopant's share past which rock salt is lower than wurtzite, against where it first appears in films: 33% off on 4 values (mark 25%). This missed our marks. It's 49% against 35 to 40% in AlScN, 37% against 58% in ZnMgO, and 19% against 30% in AlCrN.", "Other dopants weren't checked, nor the effects of vacancies or strain.", "VASP's r²SCAN+rVV10 differs by 1% on 7 energies (of 339 meV per formula unit on average).", "In undoped crystals, on 33 energies (of 350 meV per formula unit on average), the differences from the RPA are 3% for r²SCAN+rVV10, 5% for r²SCAN, 9% for PBEsol, 6% for LDA and 4% for HSE06.", "A doped cell's stress-free phases are searched twice, the second time harder. So a lower form may remain.", "Another quasi-random arrangement of the dopants changed 36 energies between phases by 5% on average, and 27 meV per formula unit at most."], "energy_over_the_wurtzite_phase_meV_per_formula_unit": {"layered hexagonal (held flat)": {"r²SCAN+rVV10": 163.1, "r²SCAN": 171.6, "PBEsol": 133.8, "LDA": 132.4, "HSE06": 164.3, "methods_agree_on_the_sign": "yes"}}, "lowest_of_these": {"r²SCAN+rVV10": "wurtzite", "r²SCAN": "wurtzite", "PBEsol": "wurtzite", "LDA": "wurtzite", "HSE06": "wurtzite"}, "changes": {"from": "AlN with Hf on 6.25% of the cation sites and compensating vacancies on 2.08% of the cation sites, as a (0001) film at 0% biaxial strain", "the layered hexagonal (held flat) phase's energy over the wurtzite phase's, in meV per formula unit": {"r²SCAN+rVV10": -189.8, "r²SCAN": -186.7, "PBEsol": -183.0, "LDA": -190.8, "HSE06": -186.8, "methods_agree_on_the_sign": "yes"}, "the wurtzite phase's gap, in eV": {"r²SCAN+rVV10": -0.12, "r²SCAN": -0.13, "PBEsol": -0.09, "LDA": 0.02, "HSE06": -0.13, "methods_agree_on_the_sign": "too close to tell"}, "the wurtzite phase's last filled and first empty levels, in eV": {"HSE06": [-0.11, -0.24]}}, "phases": {"wurtzite": {"search": "PET-MAD relaxed 17 starts, of which 17 kept this phase, and r²SCAN+rVV10 refined 1.", "r²SCAN+rVV10": {"a_A": 3.233, "c_A": 4.881, "c_over_a": 1.51, "mean_u": 0.3955, "least_and_most_buckling_of_a_column_A": [0.06, 0.56], "volume_per_cation_site_A3": 22.09, "by_element": {"Al": {"coordination": 4.0, "bond_A": 1.918, "bader_charge_e": 2.5}, "Hf": {"coordination": 4.2, "bond_A": 2.071, "bader_charge_e": 2.36}, "N": {"coordination": 3.9, "bond_A": 1.925, "bader_charge_e": -2.44}}, "mean_stress_in_the_plane_GPa": 11.4}, "r²SCAN": {"a_A": 3.236, "c_A": 4.893}, "PBEsol": {"a_A": 3.242, "c_A": 4.875}, "LDA": {"a_A": 3.216, "c_A": 4.835}, "gap_eV": {"r²SCAN+rVV10": 3.06, "r²SCAN": 3.05, "PBEsol": 2.45, "LDA": 2.7, "HSE06": 3.78}, "lowest_sites_found": [{"what": "cation vacancy", "bonded_sites": ["N", "N", "N", "N"], "nearest_dopant_A": 3.2}]}, "layered hexagonal (held flat)": {"r²SCAN+rVV10": {"a_A": 3.233, "c_A": 4.322, "c_over_a": 1.337, "mean_u": 0.5, "least_and_most_buckling_of_a_column_A": [0.0, 0.0], "volume_per_cation_site_A3": 19.55, "by_element": {"Al": {"coordination": 4.1, "bond_A": 1.897, "bader_charge_e": 2.52}, "Hf": {"coordination": 4.7, "bond_A": 2.043, "bader_charge_e": 2.34}, "N": {"coordination": 4.0, "bond_A": 1.904, "bader_charge_e": -2.46}}, "mean_stress_in_the_plane_GPa": -11.6}, "r²SCAN": {"a_A": 3.236, "c_A": 4.333}, "PBEsol": {"a_A": 3.242, "c_A": 4.322}, "LDA": {"a_A": 3.216, "c_A": 4.279}, "gap_eV": {"r²SCAN+rVV10": 3.27, "r²SCAN": 3.3, "PBEsol": 2.77, "LDA": 2.74, "HSE06": 4.05}, "last_filled_and_first_empty_levels'_shifts_from_the_wurtzite_phase_eV": {"HSE06": [0.15, 0.42]}}}, "r²SCAN+rVV10_structure_of_the_wurtzite_phase": {"cell_A": [[9.698, 0.0, 0.0], [0.0, 11.198, 0.0], [0.0, 0.0, 9.762]], "fractional_positions": {"Al": "0.9995 0.0014 0.0000; 0.1656 0.2519 0.0008; 0.0019 0.1667 0.2512; 0.1648 0.4181 0.2501; 0.9953 0.9998 0.5036; 0.1641 0.2554 0.5018; 0.0025 0.1669 0.7513; 0.1625 0.4203 0.7514; 0.9997 0.5009 0.0002; 0.1651 0.7481 0.9997; 0.0029 0.6670 0.2514; 0.1607 0.9137 0.2455; 0.9983 0.5001 0.5013; 0.1612 0.7452 0.5042; 0.9963 0.6683 0.7502; 0.1617 0.9144 0.7541; 0.3327 0.9996 0.0034; 0.5015 0.2479 0.0040; 0.3308 0.1713 0.2463; 0.4985 0.4128 0.2552; 0.5035 0.2493 0.4977; 0.3301 0.1662 0.7555; 0.3314 0.5019 0.0040; 0.4982 0.7495 0.9905; 0.3287 0.6697 0.2511; 0.5020 0.9188 0.2457; 0.3269 0.5047 0.4956; 0.5034 0.7455 0.5119; 0.3277 0.6740 0.7498; 0.5019 0.9149 0.7537; 0.6684 0.0003 0.9996; 0.8352 0.2490 0.0005; 0.6692 0.1654 0.2505; 0.8371 0.4103 0.2510; 0.6726 0.9989 0.5020; 0.8352 0.2496 0.5023; 0.6709 0.1624 0.7507; 0.8390 0.4136 0.7512; 0.6705 0.4974 0.9979; 0.8349 0.7510 0.9897; 0.8377 0.9207 0.2508; 0.6744 0.5014 0.5031; 0.8333 0.7501 0.5115; 0.8358 0.9155 0.7505", "Hf": "0.3331 0.9978 0.4922; 0.4995 0.4179 0.7389; 0.6674 0.6676 0.2265", "N": "0.0016 0.0032 0.1950; 0.1657 0.2525 0.1956; 0.0023 0.1666 0.4468; 0.1640 0.4182 0.4443; 0.0030 0.0041 0.6977; 0.1687 0.2532 0.6976; 0.0020 0.1675 0.9465; 0.1675 0.4175 0.9472; 0.9990 0.5001 0.1953; 0.1653 0.7493 0.1945; 0.9983 0.6636 0.4453; 0.1539 0.9097 0.4422; 0.9999 0.4993 0.6963; 0.1624 0.7515 0.6978; 0.0010 0.6650 0.9461; 0.1667 0.9166 0.9500; 0.3307 0.0022 0.2049; 0.5001 0.2479 0.1989; 0.3321 0.1776 0.4423; 0.4983 0.4178 0.4543; 0.3287 0.0030 0.7018; 0.4993 0.2356 0.6933; 0.3332 0.1670 0.9508; 0.4990 0.4153 0.9514; 0.3344 0.5003 0.1994; 0.4840 0.7584 0.1914; 0.3313 0.6688 0.4442; 0.5131 0.9122 0.4410; 0.3184 0.5095 0.6901; 0.4750 0.7630 0.6953; 0.3307 0.6652 0.9463; 0.4996 0.9197 0.9492; 0.6684 0.0004 0.1947; 0.8358 0.2461 0.1958; 0.6683 0.1661 0.4459; 0.8366 0.4137 0.4443; 0.6678 0.9992 0.6967; 0.8372 0.2459 0.6971; 0.6672 0.1674 0.9467; 0.8362 0.4143 0.9470; 0.6673 0.4821 0.1973; 0.8494 0.7594 0.1925; 0.6681 0.6656 0.4470; 0.8340 0.9183 0.4448; 0.6793 0.4810 0.6902; 0.8536 0.7619 0.6962; 0.6668 0.6648 0.9929; 0.8341 0.9198 0.9463"}}, "run_times": ["one phase's search with PET-MAD, and its r²SCAN+rVV10 relaxations in our DFT code (95 atoms): 683 s on 4 vCPUs (AMD EPYC).", "one phase's search with PET-MAD, and its r²SCAN+rVV10 relaxations in our DFT code (95 atoms): 652 s on 8 vCPUs (AMD EPYC).", "one phase's r²SCAN+rVV10 relaxations in our DFT code as a clamped film, with starts and steps from PET-MAD (95 atoms): 279 s on 8 vCPUs (Intel Xeon).", "one route's r²SCAN+rVV10 relaxations and elastic bands in our DFT code, with starts and steps from PET-MAD (95 atoms): 533 s on 8 vCPUs (AMD EPYC 9755).", "r²SCAN+rVV10 single points in our DFT code, with a search for lower electronic states and Bader charges (95 atoms): 378 s on 8 vCPUs (AMD EPYC 9755).", "the phases, bands and saddle relaxed again in r²SCAN, in our DFT code, with steps from PET-MAD (95 atoms): 742 s on 8 vCPUs (AMD EPYC 9755).", "r²SCAN single points in our DFT code, with a search for lower electronic states (95 atoms): 196 s on 8 vCPUs (AMD EPYC 9755).", "the phases, bands and saddle relaxed again in PBEsol, in our DFT code, with steps from PET-MAD (95 atoms): 307 s on 8 vCPUs (AMD EPYC 9755).", "PBEsol single points in our DFT code, with a search for lower electronic states (95 atoms): 42 s on 8 vCPUs (AMD EPYC 9755).", "the phases, bands and saddle relaxed again in LDA, in our DFT code, with steps from PET-MAD (95 atoms): 238 s on 8 vCPUs (AMD EPYC 9755).", "LDA single points in our DFT code, with a search for lower electronic states (95 atoms): 42 s on 8 vCPUs (AMD EPYC 9755).", "HSE06 single points in our DFT code, with a search for lower electronic states (95 atoms): 23 s on one H100."]}